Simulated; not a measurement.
{"formula": "AgCoPtO4", "space_group": "Imma", "property": "orbital make-up of the electronic states", "method": {"name": "r²SCAN+U (U = 2.3 eV on Co), with Löwdin's projections of the states", "program": "our DFT code", "known_error": "In our tests on eleven compounds of Cr to Ni, VASP's U, which acts on other orbitals than our DFT code's, gave the d states 1 to 9 points more of the valence edge, in one made the lowest empty state another band's, and moved the d states' centre up by up to 0.4 eV and the anion's p down by up to 0.6 in the five where those were compared, while another choice of orbitals often changes a share by 10 to 60% of itself."}, "notes": ["Our DFT code projects the states on free atoms' orbitals, made orthogonal by Löwdin's method, and our own script averages over energy, so counts and shares are approximate.", "A shell's centre is the mean energy of the middle 80% of its filled states, over all its element's atoms, and its marks are the means around their 10% and 90% points. Its count includes its share of the bonds, so a formally empty shell has one too.", "What a shell has below the lowest energy that is counted, as in the 2s bands of N, O and F, is left out, so its count can be short.", "Energies are from the valence-band top, and states are counted down to −12 eV. A shell may have gaps between its marks, so its centre is a mean and needn't be a level. Weight in a distant band can pull a mark far out, and the centre too.", "The U lowers the filled states of the shell that it acts on and raises the empty ones, so these figures depend on its size.", "The shares of the highest filled and the lowest empty state are means over any states that are degenerate with them. Those within 0.3 eV can differ, since a flatter band nearby can outweigh that state.", "The rest of the states lies in shells that aren't named, such as most elements' outer s, or in no orbital, as between the atoms. Most metals' empty p shells aren't projected on, so their neighbours' counts and shares take in part of that weight.", "These states are calculated without spin–orbit coupling, which would split Pt 5d.", "The remaining notes are on the crystal's structure and ground state.", "r²SCAN+U puts Cu's and Ag's filled d levels too high, so such a compound's gap is typically 0.8 to 1.5 eV too narrow, and can close."], "structure": {"cell": {"a": 5.795, "b": 6.385, "c": 8.645}, "sites": [["Ag", "4e", 0, 0.25, 0.6561], ["Co", "4c", 0.25, 0.25, 0.25], ["Pt", "4a", 0, 0, 0], ["O", "8h", 0, 0.0546, 0.2328], ["O", "8i", 0.2186, 0.25, 0.0265]], "relaxed_in": "r²SCAN+U (U = 2.3 eV on Co)", "starting_structure": "a calculated one from the Alexandria database"}, "values": {"filled_shells": {"Ag 4d": {"electrons_per_atom": 9.8, "centre_eV": -1.97, "lower_mark_eV": -4.4, "upper_mark_eV": -0.5}, "Co 3d": {"electrons_per_atom": 7.2, "centre_eV": -2.6, "lower_mark_eV": -5.8, "upper_mark_eV": -1.1}, "Pt 5d": {"electrons_per_atom": 7.7, "centre_eV": -3.95, "lower_mark_eV": -7.3, "upper_mark_eV": -1.3}, "O 2p": {"electrons_per_atom": 4.9, "centre_eV": -4.51, "lower_mark_eV": -7.1, "upper_mark_eV": -1.1}}, "shares_within_0.3_eV_of_the_valence_band_top_percent": {"Ag 4d": 42, "O 2p": 35, "Pt 5d": 11, "Co 3d": 7, "the rest": 5}, "shares_within_0.3_eV_of_the_conduction_band_bottom_percent": {"Pt 5d": 42, "O 2p": 31, "Co 3d": 12, "Ag 4d": 2, "the rest": 13}, "shares_of_the_highest_filled_state_percent": {"Ag 4d": 40, "O 2p": 33, "Pt 5d": 11, "Co 3d": 11, "the rest": 4}, "shares_of_the_lowest_empty_state_percent": {"Pt 5d": 41, "O 2p": 24, "Co 3d": 16, "Ag 4d": 3, "the rest": 16}}, "ground_state": {"method": "r²SCAN+U", "program": "our DFT code", "energy_above_hull_meV_per_atom": 57, "magnetic_order": "none"}, "run_times": {"this_property": ["Our DFT code, r²SCAN+U single point with density of states (14 atoms, 6×6×6 k-mesh, 13×13×13 k-mesh for the density of states): 43 s on 16 vCPUs (AMD EPYC)."]}}